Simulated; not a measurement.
{"formula": "LuAlO3", "space_group": "Pnma", "property": "spin–orbit splittings at the band edges", "method": {"name": "r²SCAN with spin–orbit coupling", "program": "our DFT code", "known_error": "In our tests on 11 semiconductors with no atom heavier than tellurium, r²SCAN's split-off energies were typically 5% under the measured ones (in Carrier and Wei, arXiv:cond-mat/0403409), while its gaps are usually too narrow, and its spin splittings have had only one test against measurement (Sakano et al., arXiv:1205.3005)."}, "notes": ["The bands, and so the gap, were made self-consistent with spin–orbit coupling, with no atom moved.", "The crystal has an inversion, which with time reversal keeps every level twofold, so no band's spins are split.", "r²SCAN puts lutetium's filled 4f level too high, so it may form the valence top here or mix into it, where a real crystal's doesn't.", "The remaining notes are on the crystal's structure and ground state.", "The gap in r²SCAN is typically 20 to 30% too narrow, by our tests."], "caution": "The crystal's structure or ground state is in some doubt; see the notes after the results.", "structure": {"cell": {"a": 5.33, "b": 7.307, "c": 5.094}, "sites": [["Lu", "4c", 0.0632, 0.25, 0.484], ["Al", "4a", 0, 0, 0], ["O", "4c", 0.471, 0.25, 0.5971], ["O", "8d", 0.2008, 0.5503, 0.6992]], "relaxed_in": "r²SCAN", "starting_structure": "a calculated one from the Materials Project"}, "values": {"r²SCAN_gap_without_the_coupling_eV": 6.77, "r²SCAN_gap_with_the_coupling_eV": 6.72, "valence_top_at": "Γ", "conduction_bottom_at": "Γ", "valence_split_off_energy_eV": 0.058, "valence_spin_splitting_meV": 0, "valence_spin_splitting_coefficient_α_eV_Å": 0, "conduction_spin_splitting_meV": 0, "conduction_spin_splitting_coefficient_α_eV_Å": 0}, "ground_state": {"method": "r²SCAN", "program": "our DFT code", "energy_above_hull_meV_per_atom": 8, "magnetic_order": "none"}, "notes_on_the_results": {"notes": ["Without the coupling, the valence edge at Γ has three levels within 54 meV. With it, the second pair of levels there lies 44 meV lower than the first, and the third 91 meV lower. That fits one threefold level which the crystal field has split, with a split-off energy of 58 meV, though the levels' orbitals weren't examined.", "Without the coupling, the conduction edge isn't a threefold level that lies clear of the other bands, so it gets no split-off energy.", "The remaining notes are on the crystal's structure and ground state.", "Only estimates put some other structures of this formula higher, so one may still be lower. They rest partly on a stored DFT result in VASP's r²SCAN+rVV10, shifted by a fit to the scale of our DFT code's r²SCAN, and partly on structures that a learned potential relaxed, and DFT didn't."]}, "run_times": {"this_property": ["Our DFT code, r²SCAN+SOC single point with band energies (20 atoms, 54 k-points, with a search for the band edges): 5.0 min on 16 vCPUs (Intel Xeon)."]}}